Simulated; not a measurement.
{"formula": "Ba4OCl6", "space_group": "P6_3mc", "property": "second-order optical susceptibility", "method": {"name": "r²SCAN perturbation theory to third order, for the electrons at low frequency with the ions held, on the structure from r²SCAN+rVV10", "program": "The DFT code, with our own scripts for the figures over directions", "known_error": "In our tests on 17 crystals with gaps over 1.5 eV in r²SCAN, a main entry was typically 15% from the one measured with infrared light and at worst 3 times it, in NaNO₂, and small entries were far rougher."}, "notes": ["The response has local fields but no excitons, and keeps r²SCAN's own gap, which is about 5.2 eV on its k-mesh, though a mesh can miss the band edges.", "d is half of χ⁽²⁾, in Voigt's notation with x along a and z along c. Symmetry, and Kleinman's at low frequency, gives the entries that aren't listed, and all change sign in the inverted crystal.", "A powder's d is Kurtz and Perry's root mean square over orientations, which ignores phase matching. The largest d is a size, without its sign.", "Miller's ratio is the powder's d over the cube of the mean linear susceptibility.", "The remaining notes are on the crystal's structure and ground state.", "The gap of a halide in r²SCAN+rVV10 is typically 25 to 35% too narrow, by our tests."], "values": {"powder_d_pm_per_V": 0.22, "largest_d_with_pump_and_harmonic_polarised_alike_pm_per_V": 0.54, "light_polarised_for_that_d": "along c", "d_pm_per_V": {"d33": 0.54, "d31": -0.1}, "refractive_indices_for_light_polarised": {"across c": 1.731, "along c": 1.735}, "miller_ratio_pm_per_V": 0.028}, "structure": {"cell": {"a": 9.968, "c": 7.487}, "sites": [["Ba", "2b", "1/3", "2/3", 0], ["Ba", "6c", 0.1955, 0.8045, 0.4349], ["O", "2b", "1/3", "2/3", 0.3333], ["Cl", "6c", 0.1448, 0.8552, 0.0325], ["Cl", "6c", 0.4716, 0.5284, 0.7199]], "relaxed_in": "r²SCAN+rVV10", "starting_structure": "a measured one from the Crystallography Open Database"}, "ground_state": {"method": "r²SCAN+rVV10", "program": "dft", "energy_above_hull_meV_per_atom": 0, "magnetic_order": "none"}, "run_times": {"this_property": ["r²SCAN DFPT Raman tensors and χ⁽²⁾ with their ground state (22 atoms, 12 k-points, further k-points of its own for the field's response): 2.5 min on 16 vCPUs (Intel Xeon)."]}}